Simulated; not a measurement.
{"formula": "SrInSnH", "space_group": "P3m1", "property": "effective masses", "method": {"name": "r²SCAN+rVV10 without spin–orbit coupling or phonons, as the bare bands' conductivity masses, averaged over each edge's carriers at 300 K", "program": "The DFT code and BoltzTraP2 26.3.1", "known_error": "In our tests against HSE06 with spin–orbit coupling, r²SCAN's mean masses were 8% off for the electrons of 12 semiconductors and 13% off for the holes of nine, which were mostly too light."}, "notes": ["A carrier's mass is the harmonic mean over directions.", "The distance to the next band is the least at one k-point, among the states within 0.1 eV of the edge.", "Spin–orbit coupling on its heavy atoms can change the masses markedly.", "Spin–orbit coupling splits a degenerate valence top, and can make the holes' density-of-states mass lighter.", "Coordinates of k are in the reciprocal axes of the conventional cell.", "The remaining notes are on the crystal's structure and ground state.", "With spin–orbit coupling a gap in r²SCAN+rVV10 is usually too narrow, so it needn't be nearer the real one than the gap without."], "caution": "Some of these results are doubtful; see the notes after them.", "structure": {"cell": {"a": 4.653, "c": 5.185}, "sites": [["Sr", "1a", 0, 0, 0], ["In", "1b", "1/3", "2/3", 0.4262], ["Sn", "1c", "2/3", "1/3", 0.5816], ["H", "1b", "1/3", "2/3", 0.0571]], "relaxed_in": "r²SCAN+rVV10", "starting_structure": "a calculated one, made by putting other elements into a structure from the Materials Project or the Crystallography Open Database and relaxing it with the learned potential PET-OMat"}, "values": {"electron_mass_mₑ": 0.23, "electron_masses_by_direction_mₑ": {"in the ab plane": 0.17, "along c": 0.88}, "electron_density_of_states_mass_mₑ": 1.2, "effective_density_of_conduction_states_at_300_K_per_cm3": 3.3e+19, "conduction_bottom_at": "near k = (0.43, 0, 0.15)", "distance_to_the_next_conduction_band_eV": 0.72, "hole_mass_mₑ": 0.18, "hole_masses_by_direction_mₑ": {"in the ab plane": 0.13, "along c": 0.72}, "hole_density_of_states_mass_mₑ": 0.34, "effective_density_of_valence_states_at_300_K_per_cm3": 4.9e+18, "valence_top_at": "A", "distance_to_the_next_valence_band_eV": 0.0}, "ground_state": {"method": "r²SCAN+rVV10", "program": "dft", "energy_above_hull_meV_per_atom": 0, "magnetic_order": "none"}, "notes_on_the_results": {"notes": ["Two bands meet at the valence top, to within 5 meV.", "A check of the slopes at some points suggests that the interpolation makes the holes about 12% too heavy.", "The remaining notes are on the crystal's structure and ground state.", "At its size, the gap in r²SCAN+rVV10 is typically 20 to 40% too narrow, by our tests, and can be under half the real one."]}, "run_times": {"this_property": ["r²SCAN+rVV10 single point with band energies, 6 runs (4 atoms, 288 k-points): from 9 s (bands at 72 k-points) to 53 s (bands at 239 k-points) on 4 vCPUs, summing to 2.3 min.", "BoltzTraP2, band interpolation and Boltzmann transport (4 atoms, 4 bands, 542 irreducible k-points): 10 s on 4 vCPUs (Intel Xeon).", "Together these used 9.8 vCPU-minutes."]}}